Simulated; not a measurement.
{"formula": "TaNiGe", "space_group": "Pnma", "property": "core-level shift in X-ray photoemission", "of": {"line": "Ta 4f", "reference": "tantalum, in space group 229"}, "method": {"name": "r²SCAN without spin–orbit coupling, with a core electron lifted to the Fermi level on one atom in a supercell of 48 atoms, and the valence electrons relaxed (ΔSCF). Our own script subtracts the reference crystal's result", "program": "VASP 6.6.1", "known_error": "In our tests on 43 lines of metals it missed the measured shifts by 0.3 eV on average, and Pd's and Pt's in intermetallics were about 0.6 too high."}, "notes": ["A positive shift is a higher binding energy than the reference's. The initial-state part is from the level's depth in the ground state, and the screening part is positive where the hole is screened less well than in the reference. Satellites, vibrations and surfaces are left out.", "The level's depth is from the crystal's own cell, and the screening part from two runs of the supercell with the same settings, with the hole and without. There the hole's atom is a species of its own, and the others may have softer PAW files.", "The reference was calculated at its measured structure."], "values": {"binding_energy_from_the_fermi_level_eV": 22.99, "binding_energy_shift_eV": 1.39, "initial_state_part_eV": 1.42, "screening_part_eV": -0.03, "counted_from": "the Fermi level", "reference_counted_from": "the Fermi level"}, "structure": {"cell": {"a": 6.26, "b": 3.746, "c": 7.15}, "sites": [["Ta", "4c", 0.0146, 0.25, 0.1763], ["Ni", "4c", 0.1636, 0.25, 0.5738], ["Ge", "4c", 0.2857, 0.25, 0.8866]], "relaxed_in": "r²SCAN", "starting_structure": "a calculated one from the Materials Project"}, "ground_state": {"method": "r²SCAN", "program": "our DFT code", "energy_above_hull_meV_per_atom": 0, "magnetic_order": "none"}, "run_times": {"this_property": ["VASP, r²SCAN ground state with its core levels, 2 runs: 19 s (1 atom, 23×23×23 k-mesh) and 8.4 min (12 atoms, 540 k-points) on 16 vCPUs (AMD EPYC).", "VASP, r²SCAN ΔSCF core-level binding energy from a ground state and a core-hole run, 2 runs: 5.0 min (27 atoms, 4×4×4 k-mesh) and 22 min (48 atoms, 45 k-points) on 16 vCPUs.", "Together these used 9.6 vCPU-hours.", "Its runs, timed or not, include those on its reference."]}}